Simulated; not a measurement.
{"formula": "V3W2Si3", "space_group": "Ibam", "property": "optical response and colour of a metal", "method": {"name": "r²SCAN", "program": "dft", "known_error": "In our tests on 21 metals, its reflectance near 633 nm missed the measured one by 4 percentage points in the median, but by 19 to 28 in copper, TiN and AuAl₂, and in an earlier test by 38 in VN."}, "notes": ["The spectrum is that of independent particles, without local fields or spin–orbit coupling. The free electrons' damping isn't calculated, but taken as 0.1 eV. The transitions between bands are smeared by 0.1 eV, and their lifetimes, which would smooth peaks and dips, are left out.", "A reflectance is a flat surface's at normal incidence, and the colour is that of its mirror reflection in daylight. They and ε are means over polarisations. The film is free-standing and has that mean ε, and the sunlight is AM1.5G. The sphere is far smaller than the wavelength, and a value for a range is a mean over photon energy.", "The lowest plasmon is taken as the first energy at which ε₁ rises through zero with an ε₂ under 2, or under 5 if that zero is sharp. The strongest peak of energy loss can lie far higher. Over 8 eV ε₁ often grazes zero, so the plasmon can be many eV wide, and another zero could have counted. Its energy hasn't been tested against measurement."], "values": {"unscreened_plasma_energy_of_free_electrons_eV": 2.51, "least_unscreened_plasma_energy_over_polarisations_eV": 2.3, "polarisation_of_plasmon_and_onset": "along c", "lowest_plasmon_eV": 22.21, "interband_onset_eV": null, "reflectance_percent": {"450 nm": 51, "550 nm": 55, "633 nm": 57, "650 nm": 57}, "permittivity_at_633_nm": {"ε1": 1.7, "ε2": 26}, "interband_ε2": {"0.5 eV": 83, "0.75 eV": 56, "1 eV": 51, "1.25 eV": 42, "1.5 eV": 32, "2 eV": 26, "3 eV": 19, "5 eV": 9.8}, "colour_CIELAB": {"L*": 79, "a*": 1, "b*": 4, "C*": 4}, "sunlight_absorbed_by_an_opaque_piece_percent": 41, "daylight_through_a_10_nm_film_percent": 19, "width_of_hyperbolic_range_eV": 0.0, "absorption_of_a_small_sphere_in_water_um2_per_um3": {"400 to 700 nm": 12, "700 to 1350 nm": 4.0}, "mean_interband_ε2_from_800_to_2500_nm": 50}, "structure": {"cell": {"a": 9.448, "b": 9.516, "c": 4.766}, "sites": [["V", "4a", 0, 0, 0.25], ["V", "8j", 0.0753, 0.2761, 0], ["W", "8j", 0.2257, 0.5775, 0], ["Si", "4b", 0.5, 0, 0.25], ["Si", "8j", 0.1621, 0.8333, 0]], "relaxed_in": "r²SCAN", "starting_structure": "a guess, made by putting other elements into another crystal's structure, and relaxing or resizing it with learned potentials"}, "ground_state": {"method": "r²SCAN", "program": "dft", "energy_above_hull_meV_per_atom": 0, "magnetic_order": "none"}, "notes_on_the_results": {"notes": ["The free electrons' plasma energy is 2.51 eV (2.6 along a, 2.3 along b and 2.6 along c). The plasmon is given for light polarised along c, where the crystal conducts best. That polarisation's ε₁ first rises through zero at 0.57 eV, but with an ε₂ of 63 that is too damped to count as a plasmon. The lowest zero that is sharp, or has little loss, is the plasmon at 22.21 eV.", "For light polarised along c, the ε₂ of the transitions between bands is already over 1 at 0.3 eV, the lowest energy that is looked at, so no onset is given. A clear window, in which it stays under 1 just above the plasmon, is looked for only where the plasmon lies under 5 eV.", "At 633 nm, by axis, ε is 4.3 + 28i along a, 1.4 + 25i along b and −0.48 + 24i along c.", "The absorption of a small sphere of it in water has no strong, clear peak between 0.5 and 5 eV, but rises to 49 μm² per μm³ by 5 eV. The sphere's plasmon needs ε₁ near −3.5 and a small ε₂.", "From 4.54 eV to 5.43 eV, ε₁ is negative for one polarisation and positive for another, and that is the widest of several such stretches. But to count as hyperbolic it has to be larger in size than ε₂ in both, and no such range is 0.05 eV wide. Within that stretch it comes nearest at 5.10 eV, where ε is 0.00 + 9.3i along a, −1.3 + 10i along b and 1.2 + 8.9i along c."]}, "run_times": {"this_property": ["r²SCAN single point with independent-particle optics (16 atoms, 320 k-points, 80-point k-mesh for the optics, 198 bands, k·p interpolation between the k-points): 42 s on 16 vCPUs (AMD EPYC)."]}}